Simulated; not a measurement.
{"property": "core-level binding energies and their shifts (XPS)", "surface": "bare Cu(111)", "species": "PO(OMe)3 (trimethyl phosphate), adsorbed whole. 1 of its O is bonded to 1 Cu of the surface.", "structure_from": "r²SCAN+rVV10 in our DFT code relaxed it, after a search with a learned potential. It's the lowest structure found in which the adsorbate stays whole, and its reactions, which may lead lower, weren't searched for. In that functional it lies at -1.06 eV from the clean slab and the free adsorbate.", "series": ["Core levels after adsorption of compounds of P on bare Cu(111), changing the ligands", "Core levels after adsorption of PO(OMe)3 on the metals, nitrides and oxides that meet in selective deposition, changing the surface"], "slab": "The slab was cut from the bulk crystal, with 4 atomic layers. The lowest 2 are held at the bulk's places. Here its cell has 64 Cu, P, 4 O, 3 C and 9 H in all, on 0.88 nm², which makes 1.14 of the added species per nm².", "definition": "A binding energy is the energy that takes one electron out of that atom's core shell, with the other electrons relaxed and the nuclei held, as in the main line of an X-ray photoelectron spectrum (XPS). It counts from the Fermi level. For a shift from a gas, the clean face's work function is added. A shift is this line less the other, so that a positive one is a higher binding energy. Its initial-state part is the change in the depth of the shell's Kohn–Sham level without a hole, and its final-state part is the rest, which is negative where the hole is better screened. Satellites, multiplets and vibrations are left out.", "method": "Plane-wave PAW DFT in VASP 6.6.1, in r²SCAN, RPBE and PBEsol, all on that one structure, with a cutoff of 450 eV, real-space projectors, Gaussian smearing of 0.15 eV, a shifted 4×4 mesh, and the Coulomb kernel cut off across the vacuum. The PAW files are Cu, P_GW, O, C and H. Each energy is the difference of two self-consistent total energies, with and without the hole (ΔSCF). The hole is spherical and has no spin, and the rest of the core is frozen. The runs have no spin. The electron goes to the Fermi level. Our own classical correction, for a charge and its mirror image with the calculated dipole, takes out the repulsion of the hole's periodic images. Charges are Bader's, from critic2, and count the hole's own. They're only a rough guide to a shift, since a hole makes its atom's basin swell, and the border between two atoms of one element moves easily. So a species' gain of Bader electrons overstates what the hole draws from the slab, most of all where its atom is bonded to the surface. A bond here is a distance within about 0.4 Å of the sum of two covalent radii.", "scale": "The calculation gives only differences, so each functional is made to match one measured line of each element, which no shift depends on: P 2p3/2 at 137.04 eV in PH3 gas (our estimate from the 136.87 eV of Perry et al., 1974, on a later calibration); O 1s at 539.9 eV in H2O gas (as given by Ozaki et al., 2016); C 1s at 290.84 eV in CH4 gas (as given by Wang and Chong, 2025); Cu 2p3/2 at 932.7 eV from the Fermi level in copper (as given by the X-Ray Data Booklet).", "known_errors": "Our lab check was on faces of metals, clean and with atoms or small molecules. r²SCAN missed 19 measured shifts of the substrate's own top atoms by 0.07 eV on average, or 20% of their mean size (RPBE by 0.06 eV and PBEsol by 0.06 eV), and by 0.1 at most, and had the right sign in 15 of the 15 of 0.2 eV or more. It missed 34 binding energies by 0.20 eV on average, or 0.05% (RPBE by 0.26 eV and PBEsol by 0.27 eV), and by 0.7 at most. In a change of those from one species or surface to another it missed by 0.29 eV, or 23% of the changes' mean size. That met our own marks. It had no case like this one, with such a species on this sort of substrate, so these values' errors may be larger. On the molecules by which we chose the PAW files, r²SCAN's shifts differed on average from those of all-electron PySCF, whose whole core relaxes, by 0.25 eV for P (7%; 6 molecules; 0.10 eV in the final-state part alone), 0.03 eV for O (2%; 8 molecules; 0.05 eV in the final-state part alone), 0.05 eV for C (1%; 10 molecules; 0.03 eV in the final-state part alone) and 0.09 eV for Cu (16%; 3 molecules; 0.10 eV in the final-state part alone). In tests on Al, Cu or Ru, a line moved by 0.02 eV on average and 0.07 at most with the holes twice as far apart, at the same coverage (6 holes, in PBEsol); by 0.01 eV on average and 0.02 at most with a finer k-mesh (6 holes, in PBEsol); by 0.04 eV on average and 0.14 at most with a cutoff of 600 eV and exact projectors (6 holes, in r²SCAN). At the top of a tall species the holes' distance moved one by 0.11 eV. No thicker slab of a metal was tested. No shift of a surface species from a free molecule was checked against measurements, and such a one also has the error of the face's vacuum level. The lines are for this coverage, and include the field of the species in the other cells. In three PBEsol tests outside metals, a quarter of the coverage moved a line by 0.14 to 0.37 eV, or 14 to 27% of the species' change to the vacuum level. A line also depends on its structure: bonds 0.02 Å shorter moved one molecule's Hf 4f by 0.22 eV.", "substrate": {"about": "Its own lines are of a hole in a supercell of 64 atoms of the bulk crystal, at the slab's calculated lattice. The scales' crystals have lattices of their own, so even a pure metal's line can differ a little from the one that sets its scale.", "binding_energy_eV": {"Cu 2p3/2": {"r²SCAN": 932.8, "RPBE": 932.81, "PBEsol": 932.81}}, "clean_face's_work_function_eV": {"r²SCAN": 4.85, "RPBE": 4.61, "PBEsol": 4.92}, "work_function_with_the_species_in_r²SCAN_eV": 3.46}, "lines": [{"line": "P 2p3/2", "atom": "P1", "which_is": "P in PO(OMe)3, bonded to 4 O", "atoms_like_it_with_itself": 1, "bond_lengths_ang": {"O": [1.48, 1.57, 1.57, 1.58]}, "height_over_the_clean_face's_outermost_heavy_atom_ang": 3.2, "doubt": "With a hole in every cell the work function is under 2 eV, so the species probably draws too many electrons. In one such test, putting the holes twice as far apart cut those by 30%, and the line by 0.11 eV.", "binding_energy_eV": {"r²SCAN": 134.86, "RPBE": 134.59, "PBEsol": 134.4}, "in_r²SCAN": {"bader_charge_without_and_with_the_hole_e": [3.72, 3.42], "species'_gain_of_bader_electrons_with_the_hole": 0.4, "correction_for_the_hole's_images_already_included_eV": -0.1}}, {"line": "O 1s", "atom": "O2", "which_is": "O in PO(OMe)3, bonded to P, and to Cu of the surface", "atoms_like_it_with_itself": 1, "bond_lengths_ang": {"P": [1.48], "surface Cu": [2.08]}, "height_over_the_clean_face's_outermost_heavy_atom_ang": 2.2, "binding_energy_eV": {"r²SCAN": 531.96, "RPBE": 531.89, "PBEsol": 531.93}, "in_r²SCAN": {"bader_charge_without_and_with_the_hole_e": [-1.47, -0.86], "species'_gain_of_bader_electrons_with_the_hole": 0.33, "correction_for_the_hole's_images_already_included_eV": -0.07}}, {"line": "C 1s", "atom": "C3", "which_is": "C in PO(OMe)3, bonded to 3 H and O", "atoms_like_it_with_itself": 3, "bond_lengths_ang": {"H": [1.09, 1.09, 1.09], "O": [1.45]}, "height_over_the_clean_face's_outermost_heavy_atom_ang": 3.6, "doubt": "With a hole in every cell the work function is under 2 eV, so the species probably draws too many electrons. In one such test, putting the holes twice as far apart cut those by 30%, and the line by 0.11 eV.", "binding_energy_eV": {"r²SCAN": 287.4, "RPBE": 287.29, "PBEsol": 287.17}, "in_r²SCAN": {"bader_charge_without_and_with_the_hole_e": [0.4, -0.67], "species'_gain_of_bader_electrons_with_the_hole": 0.51, "correction_for_the_hole's_images_already_included_eV": -0.09}}, {"line": "O 1s", "atom": "O4", "which_is": "O in PO(OMe)3, bonded to C and P", "atoms_like_it_with_itself": 3, "bond_lengths_ang": {"C": [1.45], "P": [1.57]}, "height_over_the_clean_face's_outermost_heavy_atom_ang": 4.2, "doubt": "With a hole in every cell the work function is under 2 eV, so the species probably draws too many electrons. In one such test, putting the holes twice as far apart cut those by 30%, and the line by 0.11 eV. The hole draws much of an electron from the slab, although it lies over 4 Å above the surface. That state may be weak in a spectrum, whose main line would then lie higher.", "binding_energy_eV": {"r²SCAN": 534.33, "RPBE": 534.22, "PBEsol": 534.22}, "in_r²SCAN": {"bader_charge_without_and_with_the_hole_e": [-1.35, -0.8], "species'_gain_of_bader_electrons_with_the_hole": 0.47, "range_of_the_like_atoms'_initial-state_shifts_from_this_one_eV": [-0.01, 0.12], "correction_for_the_hole's_images_already_included_eV": -0.14}}, {"line": "Cu 2p3/2", "atom": "Cu5", "which_is": "surface Cu bonded to 9 Cu, and to O of the species", "atoms_like_it_with_itself": 1, "bond_lengths_ang": {"Cu": "2.53 to 2.56", "species O": [2.08]}, "height_over_the_clean_face's_outermost_heavy_atom_ang": 0.1, "binding_energy_eV": {"r²SCAN": 932.41, "RPBE": 932.42, "PBEsol": 932.42}, "shifts": [{"from": "the substrate's own line", "eV": {"r²SCAN": -0.39, "RPBE": -0.39, "PBEsol": -0.39}, "initial-state_part_in_r²SCAN_eV": -0.39, "final-state_part_in_r²SCAN_eV": 0.0}], "in_r²SCAN": {"bader_charge_without_and_with_the_hole_e": [0.18, 0.68], "correction_for_the_hole's_images_already_included_eV": 0.0}}], "agreement_of_the_functionals": {"shifts_whose_sign_they_agree_on": 1, "shifts_whose_sign_they_disagree_on": 0, "their_mean_span": "0.00 eV, or 1% of the shifts' mean size"}, "clean_face's_top_atoms'_binding_energies_in_r²SCAN_eV": ["Cu bonded to 9 Cu, 0.0 Å deep: 932.48", "Cu bonded to 12 Cu, 2.0 Å deep: 932.77"], "structure": {"about": "In Å, with z along the outward normal. The atoms with lines are numbered, and the rest of the species and the slab's nearest atoms follow.", "cell_ang": [[10.07, 0.0, 0.0], [-5.035, 8.721, 0.0], [0.0, 0.0, 21.0]], "atoms": ["P1 0.00 0.00 0.00", "O2 1.05 0.00 -1.04", "C3 0.12 2.54 0.40", "O4 0.01 1.21 0.99", "Cu5 1.03 -0.01 -3.12", "C -2.63 0.03 0.08", "O -1.42 -0.03 -0.70", "H -2.84 1.07 0.35", "H -3.42 -0.35 -0.57", "H -2.54 -0.59 0.97", "H 0.08 3.24 1.23", "H -0.71 2.72 -0.28", "H 1.06 2.63 -0.14", "C 0.17 -2.52 0.45", "O 0.05 -1.19 1.02", "H 0.18 -3.21 1.30", "H -0.68 -2.74 -0.20", "H 1.09 -2.61 -0.12", "Cu -1.52 -0.01 -3.20", "Cu 3.56 -0.01 -3.22", "Cu 2.27 0.71 -5.22", "Cu -0.22 0.71 -5.21", "Cu 2.29 2.20 -3.23", "Cu 2.29 -2.21 -3.23", "Cu 1.03 -1.45 -5.22", "Cu -0.25 -2.21 -3.24", "Cu -0.25 2.21 -3.24", "Cu 6.04 0.00 -3.23", "Cu 2.27 6.53 -3.22", "Cu -1.50 4.36 -3.20", "Cu -1.50 -4.37 -3.20", "Cu 1.02 4.36 -3.20", "Cu 1.02 -4.37 -3.21"]}, "run_times": ["the ground state of a slab in VASP, in PBEsol and then RPBE and then r²SCAN (81 atoms): 2,759 s on 16 vCPUs (Intel Xeon).", "a core hole of a slab in VASP, in PBEsol and then RPBE and then r²SCAN, 5 runs (81 atoms): 1,457 to 3,762 s each on 16 vCPUs (AMD EPYC, Intel Xeon)."]}